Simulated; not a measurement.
{"formula": "WB", "space_group": "I4_1/amd", "property": "lattice thermal conductivity", "of": {"temperature_K": 600}, "method": {"name": "the phonons' Boltzmann equation with three-phonon, four-phonon and isotope scattering but none by electrons, and wave-like tunnelling between branches, on forces from r²SCAN", "program": "The DFT code, phono3py 4.13 and FourPhonon 1.3, with our own scripts for the force constants", "known_error": "In our test on six metals, against the lattice's part in published calculations that have the electrons' scattering, three came within 15% and three were about 2 to 4 times too high, and four carbides and nitrides that we checked for their high values were 4 to 9 times too high."}, "notes": ["The conductivity is a mean over directions, for the perfect lattice as it is at 0 K, whether or not that survives to this temperature.", "The force constants were fitted to the forces in 90 randomly displaced supercells, without the long-range forces of Born charges, which need a gap.", "In r²SCAN the crystal has no gap, or one of under 0.1 eV. Heat that electrons carry, which is most of a good metal's, is left out, and so is their scattering of phonons. In our test, InAs, InSb and black phosphorus, whose calculated gaps are under 0.1 eV, came within 13% of their measured conductivities. Cu, TiC and θ-TaN came within 15% of the lattice's part in published calculations that have that scattering, but W was 4 times as high. Al was about 2 to 3.5 times as high as published even without it.", "The strongest bonds set the cubic forces' share, which says little of a loosely held atom.", "The carriers' medians are weighted by the heat that each mode carries, and that of the free path needn't be the product of the other two. These medians follow whichever modes still carry the heat, so more scattering can raise them.", "Branches are counted from the lowest at each wavevector.", "The phonons' mesh has 1,350 wavevectors, and a listed mode's share of the heat is that of all its equivalent wavevectors together. The modes nearest Γ also stand for the longer waves that the mesh misses, so their shares, and those of the lowest frequencies, depend on the mesh.", "Tunnelling between branches is in the conductivity, and is left out of the shares of the heat and of the medians. Tunnelling isn't calculated again for any figure in grains, with one isotope or without four-phonon scattering.", "The grains' walls are taken to scatter every phonon.", "The heat capacity and the diffusivity too are the vibrations' alone.", "The supercells' electrons are smeared by 0.2 eV, which weakens any anomaly that comes from the Fermi surface.", "Wavevectors q are in the reciprocal axes of the conventional cell.", "The values leave out spin–orbit coupling."], "caution": "Some of these results are doubtful; see the notes after them.", "values": {"conductivity_W_per_m_K": 12, "conductivity_by_axis_W_per_m_K": {"a": 13, "b": 13, "c": 10}, "isotopically_pure_conductivity_W_per_m_K": 12, "conductivity_in_100_nm_grains_W_per_m_K": 8.3, "lattice_thermal_diffusivity_mm2_per_s": 3.3, "isochoric_heat_capacity_MJ_per_m3_K": 3.69, "heat_carriers": {"median_free_path_nm": 37, "median_speed_km_per_s": 3.1, "median_lifetime_ps": 12, "percent_of_heat_capacity_that_carries_half_the_heat": 1.6}, "frequency_below_which_heat_is_carried_cm-1": {"50%": 103, "90%": 165}, "percent_of_heat_by_frequency_cm-1": {"0 to 60": 15, "60 to 80": 14, "80 to 100": 18, "100 to 120": 17, "120 to 140": 13, "140 to 160": 11, "160 to 180": 5, "180 to 200": 4, "over 200": 3}, "percent_of_heat_by_branch": {"1": 20, "2": 17, "3": 30, "4": 6, "5": 9, "6": 4, "7 to 24": 14}, "modes_that_carry_the_most_heat": [{"branch": 3, "at": "q = (1/15, 0, 1/3)", "equivalent_wavevectors": 8, "frequency_cm-1": 63, "speed_km_per_s": 6.2, "lifetime_ps": 21, "percent_of_heat": 3.3}, {"branch": 3, "at": "q = (1/15, 0, 0)", "equivalent_wavevectors": 4, "frequency_cm-1": 43, "speed_km_per_s": 5.9, "lifetime_ps": 33, "percent_of_heat": 2.8}, {"branch": 3, "at": "q = (1/15, 1/15, 1/3)", "equivalent_wavevectors": 8, "frequency_cm-1": 78, "speed_km_per_s": 5.9, "lifetime_ps": 19, "percent_of_heat": 2.5}, {"branch": 3, "at": "q = (2/15, 1/15, 0)", "equivalent_wavevectors": 8, "frequency_cm-1": 97, "speed_km_per_s": 5.2, "lifetime_ps": 28, "percent_of_heat": 2.4}, {"branch": 3, "at": "q = (2/15, 1/15, 1/3)", "equivalent_wavevectors": 16, "frequency_cm-1": 105, "speed_km_per_s": 4.9, "lifetime_ps": 16, "percent_of_heat": 2.4}, {"branch": 3, "at": "q = (2/15, 0, 1/3)", "equivalent_wavevectors": 8, "frequency_cm-1": 95, "speed_km_per_s": 5.3, "lifetime_ps": 25, "percent_of_heat": 2.3}, {"branch": 3, "at": "q = (0, 0, 1/3)", "equivalent_wavevectors": 2, "frequency_cm-1": 42, "speed_km_per_s": 6.2, "lifetime_ps": 38, "percent_of_heat": 1.6}, {"branch": 3, "at": "q = (2/15, 0, 0)", "equivalent_wavevectors": 4, "frequency_cm-1": 83, "speed_km_per_s": 5.2, "lifetime_ps": 34, "percent_of_heat": 1.6}], "heat_capacity_weighted_anharmonic_linewidth_percent_of_frequency": 2.2, "cubic_forces_at_classical_thermal_displacements_percent_of_harmonic": 16, "four_phonon_percent_of_heat_carrying_phonons_scattering": 5, "tunnelling_percent_of_conductivity": 3}, "structure": {"origin_choice": 2, "cell": {"a": 3.129, "c": 16.891}, "sites": [["W", "8e", 0, 0.25, 0.0719], ["B", "8e", 0, 0.25, 0.2188]], "relaxed_in": "r²SCAN", "starting_structure": "a measured one from the Crystallography Open Database"}, "ground_state": {"method": "r²SCAN", "program": "dft", "energy_above_hull_meV_per_atom": 0, "magnetic_order": "none"}, "notes_on_the_results": {"notes": ["Its phonons live so long that scattering by electrons, which is left out, may well dominate. So the conductivity may be several times too high, and fall too fast with temperature.", "The conductivity would be 7% higher without four-phonon scattering, and 3% lower in the relaxation-time approximation.", "Our own correction for the longest sound waves, which phono3py's mesh samples poorly, gives 8% of the conductivity.", "A separate calculation of its harmonic spectrum, by frozen waves, found no imaginary mode at its own wavevectors."]}, "run_times": {"this_property": ["Drawing of randomly displaced supercells: 1 s on 4 vCPUs (AMD EPYC).", "r²SCAN single point, 94 runs: from 6 s (24 atoms, 72 k-points) to 43 s (40 atoms, 48 k-points) on 16 vCPUs, summing to 26 min.", "phono3py and FourPhonon, phonon Boltzmann transport with three-phonon scattering and randomly sampled four-phonon processes, after a fit of force constants to given forces (8 atoms, 1,350 three-phonon q-points): 3.8 min on 16 vCPUs (Intel Xeon).", "Together these used 8.0 vCPU-hours."]}}